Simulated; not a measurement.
{"formula": "MgAl(HPO4)(PO4)·2H2O", "space_group": "P2_1", "property": "orbital make-up of the electronic states", "method": {"name": "r²SCAN, with Löwdin's projections of the states", "program": "our DFT code", "known_error": "In our tests on 61 crystals, our DFT code and VASP agreed within 0.05 eV on a centre and 1 point on a share nine times in ten, but another choice of orbitals often changes a share by 10 to 60% of itself, and typically moves a centre by 0.1 eV, or by 0.3 for an early metal's d and 0.7 for a metal's p."}, "notes": ["Our DFT code projects the states on free atoms' orbitals, made orthogonal by Löwdin's method, and our own script averages over energy, so counts and shares are approximate.", "A shell's centre is the mean energy of the middle 80% of its filled states, over all its element's atoms, and its marks are the means around their 10% and 90% points. Its count includes its share of the bonds, so a formally empty shell has one too.", "What a shell has below the lowest energy that is counted, as in the 2s bands of N, O and F, is left out, so its count can be short.", "Energies are from the valence-band top, and states are counted down to −12 eV. A shell may have gaps between its marks, so its centre is a mean and needn't be a level. Weight in a distant band can pull a mark far out, and the centre too.", "The shares of the highest filled and the lowest empty state are means over any states that are degenerate with them. Those within 0.3 eV can differ, since a flatter band nearby can outweigh that state.", "The remaining notes are on the crystal's structure and ground state.", "The gap in r²SCAN is typically 20 to 30% too narrow, by our tests."], "caution": "Some of these results are doubtful; see the notes after them.", "structure": {"cell": {"a": 4.986, "b": 7.767, "c": 9.933, "beta": 102.92}, "sites": [["Mg", "2a", 0.0132, -0.0058, 0.3484], ["Al", "2a", 0.2249, 0.5403, 0.1265], ["H", "2a", 0.249, 0.1447, 0.1678], ["H", "2a", 0.25, 0.7367, 0.8297], ["H", "2a", 0.2484, 0.8252, 0.6893], ["H", "2a", 0.2847, 0.2741, 0.4934], ["H", "2a", 0.4143, 0.9739, 0.2054], ["P", "2a", 0.3087, 0.2571, 0.9201], ["P", "2a", 0.3614, 0.6092, 0.4353], ["O", "2a", 0.1129, 0.1029, 0.8838], ["O", "2a", 0.1583, 0.7379, 0.7327], ["O", "2a", 0.2106, 0.7767, 0.4128], ["O", "2a", 0.2337, 0.0281, 0.1996], ["O", "2a", 0.238, 0.4775, 0.5165], ["O", "2a", 0.252, 0.3377, 0.054], ["O", "2a", 0.2853, 0.3826, 0.8035], ["O", "2a", 0.3297, 0.149, 0.4823], ["O", "2a", 0.3942, 0.6851, 0.0372], ["O", "2a", 0.3983, 0.5234, 0.2989]], "relaxed_in": "r²SCAN", "starting_structure": "a calculated one from the Materials Cloud three-dimensional crystals database, as copied in the data set Massive Atomic Diversity"}, "values": {"filled_shells": {"Al 3p": {"electrons_per_atom": 0.7, "centre_eV": -4.71, "lower_mark_eV": -7.9, "upper_mark_eV": -2.1}, "H 1s": {"electrons_per_atom": 0.4, "centre_eV": -6.61, "lower_mark_eV": -7.8, "upper_mark_eV": -3.9}, "P 3p": {"electrons_per_atom": 1.1, "centre_eV": -5.06, "lower_mark_eV": -7.0, "upper_mark_eV": -2.2}, "O 2p": {"electrons_per_atom": 5.1, "centre_eV": -2.91, "lower_mark_eV": -6.9, "upper_mark_eV": -0.4}}, "shares_within_0.3_eV_of_the_valence_band_top_percent": {"O 2p": 98, "P 3p": 1, "the rest": 1}, "shares_within_0.3_eV_of_the_conduction_band_bottom_percent": {"H 1s": 24, "O 2p": 3, "Al 3p": 1, "the rest": 71}, "shares_of_the_highest_filled_state_percent": {"O 2p": 98, "the rest": 1}, "shares_of_the_lowest_empty_state_percent": {"H 1s": 24, "O 2p": 2, "the rest": 74}}, "ground_state": {"method": "r²SCAN", "program": "our DFT code", "energy_above_hull_meV_per_atom": 8, "magnetic_order": "none"}, "notes_on_the_results": {"notes": ["The rest of the states lies in shells that aren't named, such as most elements' outer s, or in no orbital, as between the atoms. At the conduction-band bottom it is so large that the named shells are a poor description. Most metals' empty p shells aren't projected on, so their neighbours' counts and shares take in part of that weight."]}, "run_times": {"this_property": ["Our DFT code, r²SCAN single point with density of states (38 atoms, 60 k-points, 504-point k-mesh for the density of states): 1.9 min on 16 vCPUs (AMD EPYC)."]}}